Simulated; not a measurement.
{"material": "amorphous Si₅₅Ge₁₉Nb₁₅Ga₁₁ oxide", "family": "optical oxide films and glasses", "design": {"base": "Si", "second": "Ge", "second_percent": 19, "third": "Nb", "third_percent": 15, "fourth": "Ga", "fourth_percent": 11}, "nominal_atomic_percent": {"Ga": 3.64, "Ge": 6.29, "Nb": 4.97, "O": 66.89, "Si": 18.21}, "method": "One cell of this glass, which learned potentials quenched from the melt and DFT then relaxed. One cell's values scatter about the glass's. Springs kept the hot anions from pairing. So fast a quench leaves more disorder than a real glass has, and the composition may really crystallise or unmix. VASP then calculated the cells in r²SCAN+rVV10 at one k-point, without spin. A cell counts as relaxed if no force is over 0.15 eV/Å. A learned potential proposes how the ions follow a strain or a field, and directions in which it slides are pinned. That can leave one cell's modulus a fifth too high. The moduli are Voigt's averages, an upper bound. Neighbours are counted within 1.32 times the cation's usual distance to its three nearest anions, and their means are over the cations. The mean bond length averages each kind of bond's median. The formation energy is from the elements' crystals and molecules, whose runs had their own cutoff and k-meshes, with no correction. The electrons' responses are plain r²SCAN's. The spectrum is of independent electrons on a finer mesh, with the empty bands raised by HSE06's shift. Tauc's line is fitted where α is 30,000 to 200,000 per cm, and no gap is given where it ends well below the cells' lowest transitions. The index is at 633 nm, from ε∞ in a finite field, with that spectrum's dispersion.", "check_against_measurements": {"summary": "Against measurements on dense films and bulk glasses of oxides and oxynitrides, this method's mean error, and its root-mean-square error in a change, were: density 1% low and 5% (45 cases); Young's modulus 18% low and 21% (29 cases); index 1% high and 3% (34 cases); dielectric constant κ 3% low and 37% (76 cases); Tauc gap 13% low and 23% (31 cases, and 1 with no value). Over amorphous materials of all sorts, they were 1% high and 2% for 50 bond lengths, and 1% high and 13% for 53 coordination numbers. No formation energy or thermal conductivity was compared.", "properties": {"density": {"bar": "met", "least_change_taken_as_resolved": "12%"}, "Young's modulus": {"bar": "missed, with an error in a change of 21% (23% among films), against a bar of 11% and 64% for predicting no change", "least_change_taken_as_resolved": "26%"}, "refractive index": {"bar": "missed, with an error in a change of 4.1% among films, against a bar of 3.5% and 19% for predicting no change", "least_change_taken_as_resolved": "7%"}, "dielectric constant κ": {"bar": "missed, with an error in a change of 37% (45% among films), against a bar of 15% and 90% for predicting no change", "least_change_taken_as_resolved": "57%"}, "Tauc gap": {"bar": "missed, with an error in a change of 23%, against a bar of 9% and 39% for predicting no change", "least_change_taken_as_resolved": "26%"}, "mean bond length": {"bar": "missed, with an error in a change of 2.7% among films, against a bar of 2% and 22% for predicting no change", "least_change_taken_as_resolved": "4%"}, "mean coordination number": {"bar": "missed, with an error in a change of 13% (15% among films), against a bar of 10% and 69% for predicting no change", "least_change_taken_as_resolved": "17%"}}}, "atoms_in_the_cell": {"Ga": 4, "Ge": 6, "Nb": 6, "O": 69, "Si": 18}, "density_g_per_cm3": 2.948, "youngs_modulus_gpa": 51.167, "mean_coordination": 4.235, "mean_bond_length_angstrom": 1.734, "formation_energy_ev_per_atom": -2.601, "static_dielectric_constant": 5.674, "refractive_index": 1.612, "tauc_gap_ev": 5.003, "bulk_modulus_gpa": 32.12, "shear_modulus_gpa": 20.724, "electronic_dielectric_constant": 2.539, "hse06_gap_between_levels_at_gamma_ev": 4.955, "failures": [], "structure_from_the_learned_potential": {"cubic_cell_side_angstrom": 11.772, "positions_angstrom": {"Ga": [[7.753, 7.513, 3.915], [8.808, 3.317, 9.53], [10.132, 7.046, 5.84], [1.748, 0.003, 11.275]], "Ge": [[1.074, 2.474, 3.476], [3.877, 5.507, 6.11], [5.211, 8.679, 1.204], [0.261, 8.737, 6.73], [5.618, 11.043, 3.196], [10.084, 1.918, 2.513]], "Nb": [[0.756, 3.352, 9.819], [6.292, 4.07, 0.592], [1.729, 2.941, 6.788], [9.744, 8.145, 9.39], [6.494, 1.496, 10.467], [4.386, 10.177, 10.05]], "O": [[10.611, 6.598, 10.173], [8.721, 10.082, 0.746], [4.898, 4.957, 1.018], [5.482, 2.602, 4.459], [3.993, 11.367, 2.644], [2.354, 4.754, 6.464], [2.237, 2.931, 8.896], [9.792, 0.195, 10.955], [7.078, 11.399, 7.754], [0.356, 10.443, 6.96], [4.695, 2.033, 1.983], [10.724, 5.412, 6.225], [6.513, 9.064, 6.87], [6.553, 6.419, 3.058], [3.37, 2.3, 6.147], [5.356, 2.746, 11.171], [8.106, 7.455, 10.079], [10.895, 8.802, 1.349], [4.261, 9.625, 0.073], [9.306, 4.614, 8.414], [2.848, 11.16, 9.95], [0.907, 10.346, 0.192], [2.604, 0.944, 0.761], [9.208, 0.678, 1.728], [11.541, 5.515, 0.682], [4.09, 6.034, 4.43], [10.28, 3.346, 1.525], [0.918, 3.927, 2.51], [0.57, 1.031, 10.274], [10.74, 9.252, 10.496], [5.653, 10.676, 4.903], [4.308, 7.71, 2.355], [8.816, 8.723, 3.102], [1.015, 5.221, 10.148], [6.937, 3.201, 2.211], [0.691, 3.189, 11.74], [10.491, 2.508, 9.79], [2.583, 1.667, 3.372], [8.718, 7.463, 0.847], [10.703, 7.925, 7.686], [6.637, 0.676, 3.08], [5.282, 0.241, 9.858], [8.636, 9.429, 8.463], [10.57, 0.204, 8.443], [5.094, 4.287, 6.414], [0.905, 1.225, 7.195], [6.208, 9.741, 2.19], [6.164, 9.644, 9.427], [5.681, 1.756, 6.99], [5.737, 8.104, 4.62], [11.44, 8.167, 5.219], [4.104, 6.817, 7.226], [0.092, 3.821, 7.935], [3.927, 9.236, 6.286], [9.916, 2.917, 6.552], [10.535, 0.489, 5.805], [0.846, 7.688, 11.426], [6.177, 7.778, 0.097], [7.283, 0.334, 11.726], [11.684, 1.312, 2.871], [7.393, 5.451, 11.634], [8.415, 7.039, 5.473], [1.75, 8.044, 7.273], [0.795, 2.92, 5.135], [3.682, 8.821, 8.903], [9.355, 2.242, 4.049], [7.574, 1.932, 8.728], [8.031, 1.307, 6.038], [7.859, 2.954, 10.992]], "Si": [[11.749, 3.995, 1.186], [10.407, 4.273, 7.264], [11.488, 0.144, 7.083], [0.147, 6.267, 11.062], [7.12, 1.147, 7.33], [10.776, 0.882, 9.895], [9.288, 8.794, 1.575], [8.78, 11.647, 0.417], [5.436, 9.292, 5.703], [5.107, 6.953, 3.569], [7.116, 9.848, 8.154], [3.409, 1.038, 2.116], [9.511, 1.73, 5.568], [5.97, 2.16, 2.987], [0.03, 9.057, 0.028], [3.34, 8.235, 7.441], [4.933, 2.737, 5.964], [7.579, 7.043, 11.563]]}}, "structure_relaxed_by_dft": {"cubic_cell_side_angstrom": 11.752, "positions_angstrom": {"Ga": [[7.715, 7.466, 3.891], [8.792, 3.336, 9.483], [10.106, 6.996, 5.806], [1.761, 0.01, 11.247]], "Ge": [[1.116, 2.456, 3.48], [3.86, 5.512, 6.096], [5.171, 8.703, 1.192], [0.244, 8.69, 6.734], [5.666, 11.018, 3.205], [10.11, 1.902, 2.515]], "Nb": [[0.76, 3.347, 9.809], [6.212, 4.081, 0.644], [1.741, 2.916, 6.788], [9.69, 8.095, 9.361], [6.499, 1.538, 10.475], [4.39, 10.217, 10.024]], "O": [[10.513, 6.581, 10.239], [8.674, 10.073, 0.732], [4.846, 4.955, 1.183], [5.512, 2.582, 4.453], [4.036, 11.342, 2.663], [2.349, 4.741, 6.475], [2.25, 2.92, 8.892], [9.726, 0.222, 10.925], [7.025, 11.36, 7.699], [0.323, 10.389, 7.021], [4.758, 2.002, 1.976], [10.724, 5.353, 6.14], [6.479, 9.004, 6.877], [6.494, 6.397, 3.015], [3.388, 2.301, 6.132], [5.329, 2.782, 11.177], [8.019, 7.433, 10.012], [10.839, 8.769, 1.304], [4.242, 9.704, 0.083], [9.311, 4.641, 8.365], [2.858, 11.212, 9.886], [0.874, 10.342, 0.156], [2.635, 0.925, 0.772], [9.238, 0.651, 1.743], [11.556, 5.519, 0.717], [4.033, 6.039, 4.411], [10.307, 3.338, 1.534], [0.965, 3.919, 2.525], [0.552, 1.037, 10.272], [10.693, 9.233, 10.435], [5.683, 10.645, 4.91], [4.259, 7.743, 2.347], [8.792, 8.68, 3.086], [0.948, 5.224, 10.103], [6.975, 3.211, 2.222], [0.735, 3.197, 11.727], [10.48, 2.538, 9.786], [2.639, 1.673, 3.376], [8.627, 7.459, 0.806], [10.675, 7.831, 7.679], [6.705, 0.663, 3.092], [5.308, 0.278, 9.83], [8.627, 9.41, 8.417], [10.531, 0.239, 8.428], [5.103, 4.307, 6.372], [0.93, 1.189, 7.197], [6.227, 9.708, 2.186], [6.163, 9.641, 9.433], [5.703, 1.801, 6.999], [5.713, 8.072, 4.604], [11.404, 8.156, 5.206], [4.102, 6.811, 7.225], [0.111, 3.803, 7.906], [3.906, 9.219, 6.258], [9.91, 2.867, 6.574], [10.541, 0.458, 5.787], [0.837, 7.686, 11.372], [6.088, 7.777, 0.063], [7.241, 0.385, 0.017], [11.714, 1.288, 2.861], [7.264, 5.444, 11.578], [8.375, 6.994, 5.46], [1.745, 8.016, 7.27], [0.799, 2.884, 5.14], [3.687, 8.845, 8.885], [9.378, 2.239, 4.05], [7.609, 1.903, 8.715], [8.033, 1.275, 6.02], [7.856, 2.96, 10.967]], "Si": [[0.023, 3.995, 1.202], [10.412, 4.25, 7.225], [11.472, 0.129, 7.087], [0.12, 6.261, 11.059], [7.123, 1.135, 7.319], [10.738, 0.903, 9.886], [9.233, 8.77, 1.547], [8.743, 11.643, 0.428], [5.424, 9.256, 5.695], [5.055, 6.944, 3.538], [7.096, 9.818, 8.136], [3.452, 1.026, 2.121], [9.515, 1.7, 5.561], [6.029, 2.145, 2.989], [11.751, 9.048, 11.74], [3.335, 8.232, 7.437], [4.947, 2.747, 5.948], [7.488, 7.036, 11.5]]}}, "run_times": ["melt and quench on the learned potential PET-MAD-S 1.6 (with VASP's single points, to correct its pressure), 6 runs (96 to 103 atoms): 5,568 to 6,860 s each on 4 vCPUs (AMD EPYC).", "r²SCAN+rVV10 relaxation in VASP, 6 runs (96 to 103 atoms): 470 to 1,512 s each on 16 vCPUs (AMD EPYC, Intel Xeon).", "r²SCAN response to a field in VASP, 4 runs (97 to 103 atoms): 1,507 to 3,662 s each on 16 vCPUs (AMD EPYC, Intel Xeon).", "r²SCAN response to a field in VASP (again, by damped steps, as the Born charges had missed their sum rule), 3 runs (97 to 99 atoms): 2,637 to 4,235 s each on 16 vCPUs (AMD EPYC).", "r²SCAN+rVV10 force constants in VASP, 4 runs (97 to 103 atoms): 986 to 1,638 s each on 16 vCPUs (AMD EPYC).", "r²SCAN+rVV10 elastic constants in VASP, 6 runs (96 to 103 atoms): 1,641 to 2,510 s each on 16 vCPUs (AMD EPYC, Intel Xeon).", "HSE06 levels in VASP, 4 runs (97 to 103 atoms): 176 to 375 s each on 16 vCPUs (AMD EPYC, Intel Xeon).", "r²SCAN optical spectrum in VASP, 4 runs (97 to 103 atoms): 704 to 1,586 s each on 16 vCPUs (AMD EPYC, Intel Xeon)."]}